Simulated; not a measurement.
{"property": "hyperfine couplings of a paramagnetic defect, as ESR and ENDOR would see them", "host": "monoclinic HfO₂", "formula": "HfO2", "defect": "S on a site of O next to an interstitial Cu", "symbol": "S_O–Cu_i", "charge": 0, "spin_S": "1/2", "lies_on": "site 2 of O's 2 kinds (3 Hf at a mean 2.08 Å in the crystal)", "method": "Every coupling is calculated by DFT, and not measured, in the plane-wave PAW program VASP 6.6.1 (a patched build), with the tensors as in Szász, Hornos, Marsman and Gali (Phys. Rev. B 88, 075202). Each is under its method's name: the screened hybrid HSE06; DD-PBE0, an unscreened hybrid with a share of 1/ε∞ = 0.22 of exact exchange (with ε∞ from r²SCAN in our DFT code); the meta-GGA r²SCAN; or the GGA PBEsol. With less exact exchange a trapped carrier tends to spread further. The cell has 144 sites, on r²SCAN's lattice from our DFT code, with the Γ point alone, a cutoff of 450 eV and the PAW files Cu_pv, Hf_sv, O and S_GW. The starting structure and the spin came from an earlier search over sites, shapes and spins, in r²SCAN and HSE06 in our DFT code. HSE06 relaxed it at that spin, aiming at forces under 0.05 eV/Å. Each method was then made self-consistent at that one structure and spin, from HSE06's orbitals. The contact term includes VASP's perturbative term for the core's polarisation at Cu and O, which VASP finds with a GGA's potential in every method. It leaves out the frozen core's polarisation at Hf and S. No quadrupole coupling is given for Hf, as the field gradient there depends too much on the PAW file or on spin–orbit coupling. The calculation is scalar-relativistic, with no spin–orbit coupling, and so has no g shift and no orbital term. It has no vibrations either. Nuclear spins, moments and abundances are from EasySpin's table, after Stone (IAEA INDC(NDS)-0658 and 0650).", "lab_check": "For transition-metal guests' own nuclei, the method missed its check against 28 measured couplings: HSE06's median error in a coupling's size was 39%, with 8 within 30%. DD-PBE0's was 39%, r²SCAN's 51% and PBEsol's 48%. Even the 16 d³ and d⁵ ions of V to Fe, which have little orbital moment, were all too small in size in HSE06, by 30 to 57%. The 5 d⁷ and d⁸ ions of Co, Ni and Cu, whose orbital term is left out, were all too large, by 15 to 216%. For nuclei other than transition-metal guests' own, the method passed its check against 73 measured couplings of 45 centres: HSE06's median error in a coupling's size was 7%, with 65 within 30%. DD-PBE0's was 7%, r²SCAN's 10% and PBEsol's 19%. HSE06's median error in 16 measured quadrupole couplings' sizes was 8%, and 58 of 71 centres had the point group of their source's model. Signs weren't checked, and many of the measured values were read from abstracts or from others' tables. Another 8 measured centres have no finished calculation.", "known_error": "In tests in HSE06 on a few centres, the largest coupling of the atom with the most spin changed by up to 7% in a cell twice as large (5 centres, in SiC, AlN, Si₃N₄ and HfO₂), by up to 3% with a higher cutoff and finer grids (9 centres), and by under 1% when relaxed further (10). In the first two of those tests, weaker couplings changed by up to 11% and 6%. All of those were at the Γ point. For five more centres in smaller cells of InGaZnO₄, In₂O₃ and ZnO, three of them at a mean-value point, the higher cutoff and finer grids changed none by over 4%. In narrower gaps the spin reaches further, and the errors are larger: for Se⁺ in Si, in PBEsol, 512 sites on a mesh changed the nearest Si's coupling by about 20%, and a weaker one by over a factor of two. Each PAW file was tested on a few small radicals or free ions, against all-electron X2C in PySCF in the same functional, with the coupling's operator by our own code. Each isotope below has VASP's error in a for the worst test with s-like spin, and for the worst with pure p or d spin, whose a comes from polarisation alone, where there was such a test. Those errors are percentages of the all-electron HSE06 value, and a positive one lies on the side away from zero. With p or d spin, much of r²SCAN's and PBEsol's difference from HSE06 in a is this error in the core's treatment, so b and the atoms' spins compare the functionals more fairly. The field gradients weren't tested in that way. Quadrupole couplings of B, Zn, Ga, Ge and In may be somewhat off. Searching 61 defects again, with three times the random moves, found a lower state at 7 of their 183 stable charges (4%).", "definitions": "Couplings are for H = S·A·I, with the state's whole spin S, and include the sign of the isotope's magnetic moment. The isotropic part a is the contact term. The axial part b is half of the dipolar principal value of largest size, so an axial tensor has a + 2b along its axis and a − b across it. At g = 2, 28.0 MHz splits a line by 1 mT. Vzz is the electric field gradient's principal value of largest size, and η is |Vxx − Vyy|/|Vzz|. In the methods other than HSE06, b and Vzz are from the principal values whose axes lie nearest to HSE06's. An atom's spin is the net spin, in electrons, of all the space that is nearer to it than to any other atom, so a vacancy's is shared among its neighbours. The parts by angular momentum are those within its PAW sphere, which misses much of a diffuse orbital and can take in some of a neighbour's. Places are in Å from the defect's middle. They and the axes are in the Cartesian frame of the primitive cell below. A small v is a vacancy.", "notes": ["In the search this charge was never the lowest, at any Fermi level in the gap, so it would be seen only out of equilibrium, as after light or irradiation.", "Spin lies in the d shell of Hf. Except in high-spin d⁵ and octahedral d³, the missing orbital term can change its couplings by up to a factor of three, or even their sign.", "A list of an atom's neighbours stops at twelve, so more can lie within its range of lengths."], "structure_in_HSE06": {"in_words": "One S lies 0.69 Å from a 3-fold site of O, with 1 Cu at 2.20 Å, 3 Hf at 2.42 to 2.54 Å and 8 O at 2.67 to 2.99 Å. One Cu lies between the sites, with 3 O at 1.98 to 2.40 Å, 1 S at 2.20 Å and 4 Hf at 2.65 to 2.84 Å. Those two atoms are 2.20 Å apart.", "atoms_as_element_x_y_z_spin": ["S -0.65 0.85 0.27 0.01", "Cu 0.65 -0.85 -0.27 0.28", "O -0.05 -2.30 0.88 0.06", "O 2.53 0.12 -1.20 0.08", "O 2.02 0.14 1.43 0.01", "Hf 1.59 1.74 0.03 0.00", "Hf -1.84 -1.24 0.61 0.01", "Hf -1.13 1.19 -2.20 0.00", "Hf 1.80 -1.45 -2.58 0.17", "O -2.71 -0.03 -1.18 0.00", "O 0.35 3.31 0.66 0.00", "O 0.05 -0.35 -2.83 0.02", "O -0.99 -0.61 2.57 0.00", "O 0.63 -3.05 -1.93 0.05", "O -2.24 2.75 -1.00 0.00", "Hf 1.35 -3.59 -0.03 0.08", "O 0.65 2.21 -1.86 0.00", "O -2.63 2.59 1.64 0.00", "O -3.25 0.05 1.49 0.00"]}, "spin_on_all_atoms_by_element": {"HSE06": {"Cu": 0.28, "Hf": 0.36, "O": 0.36, "S": 0.01}, "DD-PBE0": {"Cu": 0.27, "Hf": 0.35, "O": 0.36, "S": 0.01}, "r²SCAN": {"Cu": 0.28, "Hf": 0.35, "O": 0.37, "S": 0.01}, "PBEsol": {"Cu": 0.26, "Hf": 0.35, "O": 0.38, "S": 0.01}}, "isotopes": {"⁶³Cu": {"I": "3/2", "γ/2π_MHz/T": 11.3, "Q_barn": -0.22, "natural_abundance_percent": 69.17, "tests_on_radicals": {"with pure d spin": {"all_electron_a_in_HSE06_MHz": -367, "VASP's_error_percent": {"HSE06": -21, "r²SCAN": 2}}, "with s-like spin": {"all_electron_a_in_HSE06_MHz": 5937, "VASP's_error_percent": {"HSE06": 1, "r²SCAN": 1, "PBEsol": 3}}, "VASP's_error_in_b_in_HSE06_percent": 6}}, "³³S": {"I": "3/2", "γ/2π_MHz/T": 3.272, "Q_barn": -0.0678, "natural_abundance_percent": 0.76, "tests_on_radicals": {"with s-like spin": {"all_electron_a_in_HSE06_MHz": 230, "VASP's_error_percent": {"HSE06": 1, "r²SCAN": -3, "PBEsol": 3}}, "with pure p spin": {"all_electron_a_in_HSE06_MHz": 34.3, "VASP's_error_percent": {"HSE06": -1, "r²SCAN": -18, "PBEsol": 18}}, "VASP's_error_in_b_in_HSE06_percent": 0}}, "¹⁷O": {"I": "5/2", "γ/2π_MHz/T": -5.774, "Q_barn": -0.0256, "natural_abundance_percent": 0.038, "tests_on_radicals": {"with s-like spin": {"all_electron_a_in_HSE06_MHz": -275, "VASP's_error_percent": {"HSE06": 3, "r²SCAN": 15, "PBEsol": 6}}, "with pure p spin": {"all_electron_a_in_HSE06_MHz": -58.8, "VASP's_error_percent": {"HSE06": 5, "r²SCAN": 69, "PBEsol": 19}}, "VASP's_error_in_b_in_HSE06_percent": 2}}, "¹⁷⁷Hf": {"I": "7/2", "γ/2π_MHz/T": 1.728, "Q_barn": 3.37, "natural_abundance_percent": 18.6, "tests_on_radicals": {"with pure d spin": "none", "with s-like spin": {"all_electron_a_in_HSE06_MHz": 511, "VASP's_error_percent": {"HSE06": 10, "r²SCAN": 10, "PBEsol": 12}}, "VASP's_error_in_b_in_HSE06_percent": -7}}}, "about_the_shells": "No symmetry was imposed on the runs. The approximate point group has those of the crystal's operations that keep the nearby atoms within 0.07 Å (0.2 Å in a flexible network, if its bonds match), and the main spins and their couplings within 15%, in HSE06 or on a mesh if one was run. Spins and tensors are averaged over it, since the supercell and its k-point often have less symmetry than the defect. Where they split like nuclei by more than that, the group found is too low. A shell is the nuclei of one element that lie about as far from the defect's middle and whose principal values match within about 5% of the largest, by symmetry or by chance. Its values are their mean, and its place, neighbours and axis are those of one of them. Only the defect's own atoms, those with the most spin and the most strongly coupled are given, and none that lies nearly as close to the defect's image in the next cell. The values are for one frozen structure, whose spin can be gathered on fewer atoms than ESR finds. A real centre that hops or tunnels between like distortions shows their average, and one on another of the host's sites may differ.", "approximate_point_group": "C1", "shells": [{"nucleus": "⁶³Cu", "count": 1, "role": "the defect's own and the one with the most spin in HSE06", "place_Å": "0.65 -0.85 -0.27", "neighbours": "2 O at 1.98 to 2.31 Å, 1 S at 2.20 Å and 4 Hf at 2.65 to 2.84 Å", "spin_on_each_atom": {"HSE06": 0.275, "DD-PBE0": 0.275, "r²SCAN": 0.278, "PBEsol": 0.26}, "spin_in_its_sphere_in_HSE06": {"s": 0.078, "p": 0.033, "d": -0.002}, "isotropic_a_MHz": {"HSE06": 2093, "DD-PBE0": 2094, "r²SCAN": 2209, "PBEsol": 2039}, "core's_part_of_a_in_HSE06_MHz": 11.0, "axial_b_MHz": {"HSE06": 43.9, "DD-PBE0": 43.5, "r²SCAN": 43.6, "PBEsol": 37.8}, "principal_values_in_HSE06_MHz": [2181, 2062, 2036], "axis_of_b_in_HSE06": "0.68 -0.39 -0.62", "quadrupole_coupling_eQVzz/h_MHz": {"HSE06": -43.0, "DD-PBE0": -42.2, "r²SCAN": -40.8, "PBEsol": -33.7}, "η_in_HSE06": 0.38}, {"nucleus": "³³S", "count": 1, "role": "the defect's own", "place_Å": "-0.65 0.85 0.27", "from_the_nearest_atom_with_the_most_spin_Å": 2.2, "neighbours": "1 Cu at 2.20 Å and 3 Hf at 2.42 to 2.54 Å", "spin_on_each_atom": {"HSE06": 0.006, "DD-PBE0": 0.006, "r²SCAN": 0.008, "PBEsol": 0.01}, "spin_in_its_sphere_in_HSE06": {"p": 0.001, "d": 0.001}, "isotropic_a_MHz": {"HSE06": 2.39, "DD-PBE0": 2.54, "r²SCAN": 2.84, "PBEsol": 3.31}, "axial_b_MHz": {"HSE06": 0.75, "DD-PBE0": 0.78, "r²SCAN": 0.9, "PBEsol": 0.98}, "principal_values_in_HSE06_MHz": [3.89, 1.84, 1.44], "axis_of_b_in_HSE06": "-0.51 0.20 0.84", "quadrupole_coupling_eQVzz/h_MHz": {"HSE06": -11.5, "DD-PBE0": -11.6, "r²SCAN": -11.6, "PBEsol": -12.3}, "η_in_HSE06": 0.32}, {"nucleus": "¹⁷O", "count": 1, "place_Å": "2.53 0.12 -1.20", "from_the_nearest_atom_with_the_most_spin_Å": 2.31, "neighbours": "4 Hf at 2.10 to 2.26 Å and 1 Cu at 2.31 Å", "spin_on_each_atom": {"HSE06": 0.079, "DD-PBE0": 0.08, "r²SCAN": 0.08, "PBEsol": 0.081}, "spin_in_its_sphere_in_HSE06": {"s": 0.006, "p": 0.047}, "isotropic_a_MHz": {"HSE06": -54.9, "DD-PBE0": -54.6, "r²SCAN": -61.3, "PBEsol": -49.3}, "core's_part_of_a_in_HSE06_MHz": 7.79, "axial_b_MHz": {"HSE06": -10.5, "DD-PBE0": -10.6, "r²SCAN": -10.7, "PBEsol": -10.7}, "principal_values_in_HSE06_MHz": [-75.8, -44.5, -44.4], "axis_of_b_in_HSE06": "0.84 0.37 -0.40", "quadrupole_coupling_eQVzz/h_MHz": {"HSE06": 1.33, "DD-PBE0": 1.33, "r²SCAN": 1.33, "PBEsol": 1.34}, "η_in_HSE06": 0.14}, {"nucleus": "¹⁷⁷Hf", "count": 1, "place_Å": "1.80 -1.45 -2.58", "from_the_nearest_atom_with_the_most_spin_Å": 2.65, "neighbours": "7 O at 2.08 to 2.28 Å and 1 Cu at 2.65 Å", "spin_on_each_atom": {"HSE06": 0.17, "DD-PBE0": 0.166, "r²SCAN": 0.161, "PBEsol": 0.142}, "spin_in_its_sphere_in_HSE06": {"s": 0.002, "p": 0.005, "d": 0.144}, "isotropic_a_MHz": {"HSE06": 31.9, "DD-PBE0": 31.9, "r²SCAN": 30.9}, "axial_b_MHz": {"HSE06": 8.67, "DD-PBE0": 8.74, "r²SCAN": 8.03, "PBEsol": 7.92}, "principal_values_in_HSE06_MHz": [49.2, 24.9, 21.5], "axis_of_b_in_HSE06": "-0.49 0.16 0.85"}, {"nucleus": "¹⁷O", "count": 1, "place_Å": "-0.05 -2.30 0.88", "from_the_nearest_atom_with_the_most_spin_Å": 1.98, "neighbours": "1 Cu at 1.98 Å and 3 Hf at 2.10 to 2.18 Å", "spin_on_each_atom": {"HSE06": 0.059, "DD-PBE0": 0.059, "r²SCAN": 0.061, "PBEsol": 0.061}, "spin_in_its_sphere_in_HSE06": {"s": 0.003, "p": 0.042}, "isotropic_a_MHz": {"HSE06": -26.6, "DD-PBE0": -26.3, "r²SCAN": -30.6, "PBEsol": -22.5}, "core's_part_of_a_in_HSE06_MHz": 7.36, "axial_b_MHz": {"HSE06": -9.33, "DD-PBE0": -9.44, "r²SCAN": -9.81, "PBEsol": -9.26}, "principal_values_in_HSE06_MHz": [-45.2, -17.4, -17.1], "axis_of_b_in_HSE06": "-0.49 -0.58 0.66", "quadrupole_coupling_eQVzz/h_MHz": {"HSE06": -1.73, "DD-PBE0": -1.78, "r²SCAN": -1.94, "PBEsol": -2.1}, "η_in_HSE06": 0.55}, {"nucleus": "¹⁷⁷Hf", "count": 1, "place_Å": "4.06 1.14 -2.20", "from_the_nearest_atom_with_the_most_spin_Å": 4.4, "neighbours": "7 O at 2.03 to 2.29 Å", "spin_on_each_atom": {"HSE06": 0.018, "DD-PBE0": 0.018, "r²SCAN": 0.021, "PBEsol": 0.024}, "spin_in_its_sphere_in_HSE06": {"s": 0.001, "p": 0.001, "d": 0.017}, "isotropic_a_MHz": {"HSE06": 41.8, "DD-PBE0": 42.6, "r²SCAN": 41.3, "PBEsol": 47.8}, "axial_b_MHz": {"HSE06": 1.19, "DD-PBE0": 1.23, "r²SCAN": 1.09, "PBEsol": 1.35}, "principal_values_in_HSE06_MHz": [44.2, 40.9, 40.3], "axis_of_b_in_HSE06": "0.78 0.54 -0.31"}, {"nucleus": "¹⁷O", "count": 1, "place_Å": "3.03 -2.53 -1.00", "from_the_nearest_atom_with_the_most_spin_Å": 3.01, "neighbours": "4 Hf at 2.14 to 2.28 Å", "spin_on_each_atom": {"HSE06": 0.067, "DD-PBE0": 0.067, "r²SCAN": 0.063, "PBEsol": 0.06}, "spin_in_its_sphere_in_HSE06": {"s": 0.002, "p": 0.03}, "isotropic_a_MHz": {"HSE06": -14.6, "DD-PBE0": -14.2, "r²SCAN": -18.1, "PBEsol": -9.01}, "core's_part_of_a_in_HSE06_MHz": 5.39, "axial_b_MHz": {"HSE06": -7.24, "DD-PBE0": -7.23, "r²SCAN": -7.25, "PBEsol": -6.61}, "principal_values_in_HSE06_MHz": [-29.1, -7.45, -7.26], "axis_of_b_in_HSE06": "0.79 -0.49 -0.36", "quadrupole_coupling_eQVzz/h_MHz": {"HSE06": -0.44, "DD-PBE0": -0.43, "r²SCAN": -0.43, "PBEsol": -0.36}, "η_in_HSE06": 0.18}, {"nucleus": "¹⁷⁷Hf", "count": 1, "place_Å": "1.35 -3.59 -0.03", "from_the_nearest_atom_with_the_most_spin_Å": 2.84, "neighbours": "7 O at 2.08 to 2.25 Å and 1 Cu at 2.84 Å", "spin_on_each_atom": {"HSE06": 0.085, "DD-PBE0": 0.084, "r²SCAN": 0.076, "PBEsol": 0.075}, "spin_in_its_sphere_in_HSE06": {"p": 0.001, "d": 0.069}, "isotropic_a_MHz": {"HSE06": -7.11, "DD-PBE0": -6.45, "r²SCAN": -10.7, "PBEsol": -3.51}, "axial_b_MHz": {"HSE06": 2.76, "DD-PBE0": 2.81, "r²SCAN": 2.36, "PBEsol": 2.51}, "principal_values_in_HSE06_MHz": [-11.0, -8.77, -1.6], "axis_of_b_in_HSE06": "-0.02 0.99 -0.10"}], "agreement_between_methods": {"about": "Each is against HSE06. The overlap is 1 − Σ|s − s′|/Σ(|s| + |s′|) over all atoms, and is 1 where their spins are the same. The counts and the mean are over the shells above that have a principal value of 5 MHz or more in HSE06, and the mean is of the changes' sizes, in the principal value whose axis lies nearest to that of HSE06's largest. DD-PBE0 has nearly HSE06's share of exact exchange in this host, so their agreement is little test.", "DD-PBE0": {"overlap_of_the_atoms'_spins": 1.0, "shells_with_the_same_sign_of_a": "7 of 7", "same_strongest_shell": true, "mean_change_in_the_largest_principal_value_percent": 1}, "r²SCAN": {"overlap_of_the_atoms'_spins": 0.97, "shells_with_the_same_sign_of_a": "7 of 7", "same_strongest_shell": true, "mean_change_in_the_largest_principal_value_percent": 10}, "PBEsol": {"overlap_of_the_atoms'_spins": 0.94, "shells_with_the_same_sign_of_a": "7 of 7", "same_strongest_shell": true, "mean_change_in_the_largest_principal_value_percent": 15}}, "host_crystal": {"space_group": "P2_1/c", "primitive_cell_Å": ["5.1136 0.0000 -0.0068", "0.0000 5.1816 0.0000", "-0.8647 0.0000 5.2237"], "supercell_matrix": [[-1, 2, -1], [1, 2, 1], [2, -1, -1]], "nearest_image_Å": 12.4}, "run_times": ["a rough start in PBEsol or PBEsol+U, an HSE06 relaxation, and the couplings in HSE06 and then in the three other methods, in VASP (145 atoms): 11,635 s on 16 vCPUs (AMD EPYC)."]}